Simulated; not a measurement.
{"formula": "C9H6Cl4N4O2", "space_group": "P-1", "property": "spin–orbit splittings at the band edges", "method": {"name": "r²SCAN with spin–orbit coupling", "program": "dft", "known_error": "In our tests on 11 semiconductors with no atom heavier than tellurium, r²SCAN's split-off energies were typically 5% under the measured ones (in Carrier and Wei, arXiv:cond-mat/0403409), while its gaps are usually too narrow, and its spin splittings have had only one test against measurement (Sakano et al., arXiv:1205.3005)."}, "notes": ["The bands, and so the gap, were made self-consistent with spin–orbit coupling, with no atom moved.", "The crystal has an inversion, which with time reversal keeps every level twofold, so no band's spins are split.", "Coordinates of k are in the reciprocal axes of the conventional cell."], "caution": "The crystal's structure or ground state is in some doubt; see the notes after the results.", "values": {"r²SCAN_gap_without_the_coupling_eV": 1.08, "r²SCAN_gap_with_the_coupling_eV": 1.09, "valence_top_at": "near k = (−0.5, 0.5, 0.08)", "conduction_bottom_at": "zone-boundary point k = (0, 0.5, −0.5)", "valence_spin_splitting_meV": 0, "valence_spin_splitting_coefficient_α_eV_Å": 0, "conduction_spin_splitting_meV": 0, "conduction_spin_splitting_coefficient_α_eV_Å": 0}, "structure": {"cell": {"a": 7.032, "b": 7.791, "c": 11.474, "alpha": 101.56, "beta": 102.42, "gamma": 95.63}, "sites": [["C", "2i", 0.0018, 0.091, 0.3527], ["C", "2i", 0.079, 0.5267, 0.7313], ["C", "2i", 0.0976, 0.5608, 0.273], ["C", "2i", 0.1419, 0.6642, 0.8485], ["C", "2i", 0.148, 0.0064, 0.1811], ["C", "2i", 0.1566, 0.0385, 0.7063], ["C", "2i", 0.1599, 0.1439, 0.8222], ["C", "2i", 0.156, 0.4854, 0.1574], ["C", "2i", 0.1545, 0.1155, 0.2965], ["H", "2i", 0.0077, 0.2653, 0.0074], ["H", "2i", 0.0067, 0.1731, 0.4417], ["H", "2i", 0.2901, 0.9413, 0.0429], ["H", "2i", 0.3157, 0.3414, 0.9688], ["H", "2i", 0.4181, 0.1097, 0.1652], ["H", "2i", 0.4298, 0.2935, 0.8492], ["O", "2i", 0.291, 0.772, 0.8843], ["O", "2i", 0.305, 0.5298, 0.1266], ["N", "2i", 0.0049, 0.3538, 0.09], ["N", "2i", 0.0074, 0.1203, 0.8739], ["N", "2i", 0.2915, 0.028, 0.1219], ["N", "2i", 0.3106, 0.273, 0.8831], ["Cl", "2i", 0.2143, 0.4966, 0.6268], ["Cl", "2i", 0.2376, 0.725, 0.3857], ["Cl", "2i", 0.3522, 0.0727, 0.6405], ["Cl", "2i", 0.3547, 0.2778, 0.3659]], "relaxed_in": "r²SCAN+rVV10", "starting_structure": "a measured one from the Crystallography Open Database"}, "ground_state": {"method": "r²SCAN+rVV10", "program": "dft", "energy_above_hull_meV_per_atom": 193, "magnetic_order": "none"}, "notes_on_the_results": {"notes": ["Without the coupling, neither edge is a threefold level that lies clear of the other bands, so no split-off energy is given.", "The remaining notes are on the crystal's structure and ground state.", "In our tests on crystals of molecules, so narrow a gap in r²SCAN+rVV10 was typically 25 to 40% narrower than HSE06's, which may itself be too narrow."]}, "run_times": {"this_property": ["r²SCAN single point, 2 runs (50 atoms): 5 s (18 k-points) and 63 s (80 k-points) on 16 vCPUs.", "r²SCAN single point with band energies, 2 runs (50 atoms, 18 k-points): 16 s (bands at 52 k-points) and 26 s (bands at 81 k-points) on 16 vCPUs (AMD EPYC).", "r²SCAN+SOC single point with band energies (50 atoms, 18 k-points, with a search for the band edges over many further k-points): 45 s on 16 vCPUs (Intel Xeon).", "Together these used 41 vCPU-minutes."]}}